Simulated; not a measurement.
{"material": "amorphous Ge₂₃Se₅₇Te₂₀", "family": "selector and phase-change alloys", "design": {"base": "Se", "second": "Ge", "second_percent": 23, "third": "Te", "third_percent": 20, "fourth": null, "fourth_percent": 0}, "nominal_atomic_percent": {"Ge": 23.0, "Se": 57.0, "Te": 20.0}, "method": "One cell of this glass, which learned potentials quenched from the melt and DFT then relaxed. One cell's values scatter about the glass's. The melts were cooled under a load, which was chosen to bring six trial glasses near their measured densities. So fast a quench leaves more disorder than a real glass has, and the composition may really crystallise or unmix. VASP then calculated the cells in r²SCAN+rVV10 at one k-point, without spin. A cell counts as relaxed if no force is over 0.15 eV/Å. A learned potential proposes how the ions follow a strain or a field, and directions in which it slides are pinned. That can leave one cell's modulus a fifth too high. The moduli are Voigt's averages, an upper bound. Neighbours are counted within 0.4 Å of the sum of their covalent radii but not across four-membered rings, and their means are over the atoms. The mean bond length averages each kind of bond's median. The formation energy is from the elements' crystals and molecules, whose runs had their own cutoff and k-meshes, with no correction. The electrons' responses are plain r²SCAN's. The spectrum is of independent electrons on a finer mesh, with the empty bands raised by HSE06's shift. Tauc's line is fitted where α is 100,000 to 400,000 per cm. The index is at 1550 nm, from that spectrum alone. The index leaves out the defects' absorption, below the Tauc gap or under 0.25 eV in r²SCAN. A nearly gapless cell's index can be a fifth from the others'.", "check_against_measurements": {"summary": "Against measurements on chalcogenide films and glasses, this method's mean error, and its root-mean-square error in a change, were: density 3% low and 4% (32 cases, and 1 with no value); Young's modulus 14% low and 20% (32 cases); index 7% high and 11% (18 cases); dielectric constant κ 4% high and 24% (8 cases, and 2 with no value); Tauc gap 22% low and 29% (27 cases). Over amorphous materials of all sorts, they were 1% high and 2% for 50 bond lengths, and 1% high and 13% for 53 coordination numbers. Between like materials the Tauc gap did no better than predicting no change. There were too few cases to judge dielectric constant κ. No formation energy or thermal conductivity was compared.", "properties": {"density": {"bar": "met", "least_change_taken_as_resolved": "10%"}, "Young's modulus": {"bar": "missed, with an error in a change of 20%, against a bar of 13% and 44% for predicting no change", "least_change_taken_as_resolved": "22%"}, "refractive index": {"bar": "missed, with an error in a change of 11%, against a bar of 3.5% and 22% for predicting no change", "least_change_taken_as_resolved": "13%"}, "mean bond length": {"bar": "missed, with an error in a change of 2.7% among films, against a bar of 2% and 22% for predicting no change", "least_change_taken_as_resolved": "4%"}, "mean coordination number": {"bar": "missed, with an error in a change of 13% (15% among films), against a bar of 10% and 69% for predicting no change", "least_change_taken_as_resolved": "17%"}}, "failed": {"Tauc gap, between like materials": "an error in a change of 29%, against a bar of 9% and 24% for predicting no change"}}, "atoms_in_the_cell": {"Ge": 23, "Se": 57, "Te": 20}, "density_g_per_cm3": 4.384, "youngs_modulus_gpa": 13.862, "mean_coordination": 2.46, "mean_bond_length_angstrom": 2.443, "formation_energy_ev_per_atom": -0.124, "static_dielectric_constant": 8.984, "refractive_index": 2.642, "tauc_gap_ev": 1.464, "bulk_modulus_gpa": 10.555, "shear_modulus_gpa": 5.41, "electronic_dielectric_constant": 6.802, "hse06_gap_between_levels_at_gamma_ev": 1.728, "failures": [], "structure_from_the_learned_potential": {"cubic_cell_side_angstrom": 14.851, "positions_angstrom": {"Ge": [[6.783, 14.645, 14.034], [8.211, 3.315, 2.071], [8.459, 10.997, 4.566], [5.196, 9.315, 11.072], [14.147, 4.695, 2.789], [2.12, 14.704, 6.699], [10.657, 10.567, 1.893], [6.626, 5.86, 2.627], [10.54, 0.786, 8.95], [1.783, 9.987, 5.029], [6.043, 5.861, 10.615], [14.676, 12.01, 6.029], [6.664, 8.073, 5.527], [5.616, 0.513, 6.875], [9.216, 6.096, 12.042], [7.955, 2.128, 5.637], [5.208, 12.243, 12.0], [12.582, 11.094, 13.815], [8.476, 3.959, 8.823], [3.418, 14.095, 14.605], [10.96, 7.93, 13.897], [3.085, 1.189, 9.156], [11.381, 13.231, 11.307]], "Se": [[11.485, 1.002, 6.749], [13.834, 5.832, 0.725], [3.649, 5.865, 10.987], [10.488, 8.26, 1.36], [2.413, 2.197, 7.086], [9.325, 3.854, 6.592], [12.428, 1.389, 10.269], [1.575, 10.928, 7.211], [5.871, 3.716, 1.993], [7.88, 14.737, 6.519], [10.462, 11.715, 12.896], [8.665, 7.305, 6.593], [2.335, 7.679, 4.959], [7.194, 4.908, 12.495], [1.57, 3.919, 2.887], [1.701, 13.223, 1.11], [6.895, 8.006, 10.094], [0.331, 14.217, 5.248], [7.217, 13.482, 12.017], [5.484, 10.221, 13.236], [9.11, 2.747, 14.8], [13.07, 8.838, 13.267], [14.322, 12.476, 13.011], [7.952, 11.183, 6.872], [9.925, 13.375, 9.446], [3.203, 13.472, 12.312], [4.994, 11.317, 9.821], [10.768, 10.496, 4.288], [8.583, 1.828, 9.827], [3.115, 8.171, 10.781], [6.164, 4.514, 8.698], [8.056, 13.001, 3.398], [8.822, 1.538, 3.514], [12.25, 2.212, 0.762], [9.201, 8.451, 12.373], [7.11, 9.322, 3.559], [1.72, 14.103, 8.968], [11.513, 0.567, 12.276], [4.152, 13.848, 5.799], [5.357, 0.586, 9.22], [3.445, 11.224, 3.866], [6.201, 7.537, 0.972], [10.949, 5.568, 13.589], [0.558, 2.251, 11.338], [5.189, 9.278, 6.964], [5.468, 13.274, 0.631], [5.622, 1.761, 13.353], [8.977, 5.444, 2.729], [14.185, 6.42, 4.403], [12.701, 12.074, 7.348], [9.859, 5.658, 9.78], [12.669, 11.622, 1.269], [2.929, 2.42, 11.138], [5.642, 6.084, 4.781], [0.144, 6.146, 11.139], [14.482, 10.535, 4.174], [5.649, 2.642, 5.813]], "Te": [[3.306, 7.599, 7.305], [11.655, 6.714, 4.861], [3.512, 9.687, 1.874], [0.827, 7.467, 1.601], [9.146, 0.184, 0.24], [11.324, 13.505, 5.747], [2.144, 7.709, 14.042], [1.11, 1.459, 2.434], [9.616, 9.43, 7.698], [0.695, 5.114, 8.928], [13.055, 4.533, 8.013], [14.699, 1.528, 14.849], [12.334, 2.887, 3.19], [13.668, 12.295, 10.542], [1.689, 10.88, 0.102], [0.123, 4.108, 12.977], [12.387, 7.15, 7.43], [3.596, 1.796, 0.103], [4.671, 6.408, 14.119], [8.442, 11.821, 1.141]]}}, "structure_relaxed_by_dft": {"cubic_cell_side_angstrom": 14.894, "positions_angstrom": {"Ge": [[6.76, 14.7, 14.151], [8.201, 3.318, 2.139], [8.567, 10.998, 4.541], [5.236, 9.366, 11.088], [14.193, 4.746, 2.838], [2.122, 14.713, 6.842], [10.753, 10.593, 1.807], [6.662, 5.91, 2.694], [10.514, 0.711, 8.933], [1.841, 10.14, 4.983], [6.057, 5.884, 10.636], [14.71, 12.091, 6.027], [6.73, 8.155, 5.552], [5.6, 0.496, 7.001], [9.216, 6.096, 12.052], [7.906, 2.121, 5.675], [5.251, 12.312, 12.035], [12.671, 11.046, 13.743], [8.483, 3.93, 8.87], [3.378, 14.151, 14.667], [10.987, 7.927, 13.887], [3.115, 1.178, 9.302], [11.436, 13.174, 11.231]], "Se": [[11.403, 0.963, 6.713], [13.786, 5.848, 0.758], [3.672, 5.914, 11.024], [10.526, 8.278, 1.302], [2.447, 2.166, 7.211], [9.332, 3.797, 6.643], [12.533, 1.204, 10.097], [1.579, 11.009, 7.208], [5.86, 3.765, 2.096], [7.865, 14.796, 6.605], [10.533, 11.715, 12.893], [8.688, 7.272, 6.603], [2.421, 7.83, 4.945], [7.2, 4.909, 12.517], [1.586, 4.011, 2.739], [1.582, 13.239, 1.012], [6.92, 8.024, 10.102], [0.326, 14.337, 5.364], [7.259, 13.559, 12.123], [5.519, 10.274, 13.263], [9.032, 2.762, 14.879], [13.109, 8.773, 13.214], [14.424, 12.353, 12.844], [8.111, 11.155, 6.855], [9.887, 13.346, 9.435], [3.255, 13.551, 12.36], [5.052, 11.384, 9.848], [10.895, 10.522, 4.195], [8.67, 1.838, 9.959], [3.164, 8.22, 10.807], [6.158, 4.471, 8.763], [8.168, 12.998, 3.328], [8.782, 1.51, 3.556], [12.238, 2.388, 0.845], [9.229, 8.457, 12.356], [7.206, 9.323, 3.54], [1.734, 14.133, 9.121], [11.732, 0.46, 12.175], [4.159, 13.81, 5.975], [5.396, 0.582, 9.354], [3.496, 11.369, 3.792], [6.279, 7.534, 0.97], [10.93, 5.558, 13.62], [0.509, 2.31, 11.331], [5.279, 9.429, 6.954], [5.425, 13.329, 0.685], [5.612, 1.759, 13.443], [9.01, 5.443, 2.789], [14.177, 6.503, 4.438], [12.668, 12.069, 7.253], [9.791, 5.723, 9.759], [12.797, 11.578, 1.156], [2.901, 2.432, 11.259], [5.69, 6.147, 4.853], [0.148, 6.22, 11.303], [14.566, 10.688, 4.119], [5.59, 2.605, 5.886]], "Te": [[3.332, 7.821, 7.302], [11.632, 6.698, 4.909], [3.48, 9.723, 1.872], [0.708, 7.484, 1.665], [9.142, 0.219, 0.259], [11.298, 13.522, 5.676], [2.185, 7.701, 14.235], [1.054, 1.518, 2.44], [9.827, 9.349, 7.617], [0.699, 5.277, 9.052], [13.121, 4.68, 8.133], [14.639, 1.502, 0.056], [12.434, 2.877, 3.291], [13.674, 12.187, 10.403], [1.733, 10.903, 0.012], [0.058, 4.084, 13.033], [12.381, 7.302, 7.458], [3.573, 1.809, 0.137], [4.675, 6.394, 14.267], [8.472, 11.751, 1.117]]}}, "run_times": ["melt and quench on a learned NEP in LAMMPS, and an anneal on PET-MAD-S 1.6, 6 runs (100 atoms): 1,378 to 1,406 s each on 4 vCPUs (AMD EPYC).", "r²SCAN+rVV10 relaxation in VASP, 6 runs (100 atoms): 576 to 2,494 s each on 16 vCPUs (AMD EPYC, Intel Xeon).", "r²SCAN response to a field in VASP, 4 runs (100 atoms): 2,333 to 4,061 s each on 16 vCPUs (AMD EPYC).", "r²SCAN+rVV10 force constants in VASP, 4 runs (100 atoms): 737 to 1,344 s each on 16 vCPUs (AMD EPYC).", "r²SCAN+rVV10 elastic constants in VASP, 6 runs (100 atoms): 872 to 1,889 s each on 16 vCPUs (AMD EPYC, Intel Xeon).", "HSE06 levels in VASP, 4 runs (100 atoms): 250 to 346 s each on 16 vCPUs (AMD EPYC).", "r²SCAN optical spectrum in VASP, 4 runs (100 atoms): 527 to 1,069 s each on 16 vCPUs (AMD EPYC)."]}